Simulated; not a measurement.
{"what": "The passage of one Cd atom through monolayer GaS with one S vacancy in the upper face.", "series": ["Metals through monolayer GaS with one S vacancy in the upper face (the metal changes)", "Cd through openings in monolayer GaS (the opening changes)", "Cd through sheets with one chalcogen vacancy in the upper face (the sheet changes)"], "method": "Plane-wave PAW DFT in our DFT code, with a smooth cutoff about 390 eV, Gaussian smearing of 0.01 eV, a dipole correction and a search for lower electronic states at each minimum and top. Structures, and every value that names no other method, are from r²SCAN+rVV10 on Γ alone, at its own lattice constant. The values of HSE06+rVV10, rev-vdW-DF2, RPBE are single points at those structures, and not their own minima or saddles. HSE06's rVV10 has our DFT code's own fitted damping. RPBE has no dispersion. Each value under energies includes the change that r²SCAN+rVV10 gave on a Γ-centred 3×3 k-mesh. The periodic cell is neutral, with one guest, and the sheet free-standing, with no substrate, metal film or field. Energies are static, with no zero-point or thermal terms, and with collinear spin and no spin–orbit coupling.", "search": "The learned potential PET-MAD-S 1.6 proposed the structures: it dropped the atom on up to ten spots of each face (or of one, where they're alike) and put it at 16 random places in the sheet, all within 2.7 Å of the defect's middle, and relaxed 10 ways through, of which 3 had their minima relaxed in DFT. The minima and tops given here were then relaxed in r²SCAN+rVV10, with every atom free and the cell fixed, the tops by a climbing elastic band. The atom was also dropped into the widest channel in r²SCAN+rVV10 itself. The path is the lowest over all those hops, which may be joined through copies by symmetry. Hops that looked far lower than the highest weren't climbed. No path was tried on which the atom stays behind in place of one of the sheet's, so a lower route may exist.", "lab_check": "The barriers are unchecked, as we found no measured one for a metal's passage through a known opening. Against related measurements, mostly on supported sheets or bulk crystals, r²SCAN+rVV10 missed two of our marks. Taking a top under the free atom's energy plus 0.3 eV as passable, it gave 4 of 5 reported outcomes (3 of them inferred with DFT's help), but not the only one that was blocked, Au at bilayer silica. For K on graphene it gave a binding 46% (0.46 eV) stronger, and a height just over 7% lower, than those on graphite, against marks of 25% and 7%. It met our marks on 6 bond lengths in graphene's holes (1.2% off on average; 4 are EXAFS fits of N-doped carbon powders) and on adatoms' sites and magnetism (5 of 6 right, but not Co's site).", "known_errors": "The search can miss a lower path or minimum. A second one, with other random starts and twice the effort, moved 5 of 58 random cases' barriers by over 0.1 eV: one down by 0.4 eV (53%), and four up by 8 to 14%. Another learned potential led DFT to a barrier over 0.1 eV lower in 2 of 27 (by 4 to 5%), and to such a deeper minimum in 1 of 28 (by 7% of its binding). Cells about twice as large moved 10 barriers by 0.05 eV on average (1.5% of their mean, but 45% of the smallest), and their binding energies by up to 7%, though the cases that depend most on the k-mesh weren't among them. In 4 cases VASP, on the same structures, differed by up to 0.02 eV in the barrier (at most 8%) and up to 0.13 eV in the binding energy (29% of that one).", "definitions": "A minimum counts if the guest has pulled none of the sheet's atoms from its place and lies within 3.5 Å of the defect's axis, or else only where no other was found. A landing is the lowest such one that an atom dropped from that side relaxed into, which can lie within the sheet, or at which the proposed paths stopped at over 2.8 Å from the middle on that side, if the way from there has the same top. A barrier is the path's top over that landing, so it leaves out the energy to get away again afterwards. The binding energy is the free atom's and the empty sheet's, less that of the deepest minimum that counts, which needn't lie on the path. A height is over the sheet's middle plane, as that lies about the atom. The solid metal is hcp Cd. An atom is out of its place if it has lost over half of its bonds or, except at a landing, if the guest has taken its site. Such exchanges weren't searched for, and can lie much deeper.", "empty_sheet": {"cell": "Ga32S31", "unstrained_lattice_constant_A": 3.577, "faces_are_alike": false, "widest_straight_channel_radius_to_the_nuclei_A": 1.96, "cell_moment_muB": {"r²SCAN+rVV10": 0.0, "HSE06+rVV10": 0.0, "rev-vdW-DF2": 0.0, "RPBE": 0.0}, "highest_filled_and_lowest_empty_level_from_the_upper_vacuum_eV": {"r²SCAN+rVV10": [-6.12, -4.05], "HSE06+rVV10": [-6.36, -3.89]}, "about": "This is the lowest form that was found from starts near the plain cut. One whose atoms have hopped to other sites could be lower.", "largest_move_as_the_opening_relaxed_A": 0.27}, "free_atom_moment_muB": {"r²SCAN+rVV10": 0.0, "HSE06+rVV10": 0.0, "rev-vdW-DF2": 0.0, "RPBE": 0.0}, "energies": {"barrier_from_above_eV": {"r²SCAN+rVV10": 2.01, "HSE06+rVV10": 2.09, "rev-vdW-DF2": 2.06, "RPBE": 2.27}, "barrier_from_below_eV": {"r²SCAN+rVV10": 1.85, "HSE06+rVV10": 1.93, "rev-vdW-DF2": 1.94, "RPBE": 2.24}, "binding_energy_eV": {"r²SCAN+rVV10": 0.3, "HSE06+rVV10": 0.32, "rev-vdW-DF2": 0.23, "RPBE": -0.1}, "top_over_the_free_atom_eV": {"r²SCAN+rVV10": 1.71, "HSE06+rVV10": 1.77, "rev-vdW-DF2": 1.83, "RPBE": 2.36}, "deepest_minimum_over_the_solid_metal_eV": {"r²SCAN+rVV10": 1.03}, "top_over_the_solid_metal_eV": {"r²SCAN+rVV10": 3.04}, "deepest_minimum_over_an_adatom_on_the_perfect_sheet_eV": {"r²SCAN+rVV10": -0.15, "HSE06+rVV10": -0.16, "rev-vdW-DF2": -0.11, "RPBE": -0.04}, "top_over_an_adatom_on_the_perfect_sheet_eV": {"r²SCAN+rVV10": 1.86, "HSE06+rVV10": 1.94, "rev-vdW-DF2": 1.94, "RPBE": 2.22}}, "agreement": {"barrier_from_above": "The 4 functionals span 0.26 eV (13% of r²SCAN+rVV10's value), and agree on the sign.", "binding_energy": "The 4 functionals span 0.42 eV (140% of r²SCAN+rVV10's value), and differ in sign.", "top_over_the_free_atom": "The 4 functionals span 0.65 eV (38% of r²SCAN+rVV10's value), and agree on the sign."}, "rates": {"about": "log₁₀ of the passages a second of an atom at the upper landing, by Arrhenius's law with an assumed, and not calculated, attempt frequency of 10¹³ per second. It leaves out getting away on the far side, and the atom's leaving by easier ways.", "at_100_C": {"r²SCAN+rVV10": -14.1, "HSE06+rVV10": -15.2, "rev-vdW-DF2": -14.8, "RPBE": -17.7, "spread_in_decades": 3.5}, "at_400_C": {"r²SCAN+rVV10": -2.0, "HSE06+rVV10": -2.6, "rev-vdW-DF2": -2.4, "RPBE": -4.0, "spread_in_decades": 1.9}}, "landing_from_above": {"height_A": 4.63, "nearest_neighbours_A": {"Ga": [3.81, 3.81, 3.82]}, "guest_hirshfeld_moment_muB": 0.0, "guest_bader_charge_e": 0.04, "largest_move_of_a_sheet_atom_A": 0.01, "cell_moment_muB": {"r²SCAN+rVV10": 0.0, "HSE06+rVV10": 0.0, "rev-vdW-DF2": 0.0, "RPBE": 0.0}, "highest_filled_and_lowest_empty_level_from_the_upper_vacuum_eV": {"r²SCAN+rVV10": [-5.68, -4.07], "HSE06+rVV10": [-5.79, -3.88]}}, "landing_from_below": {"height_A": -5.44, "nearest_neighbours_A": {"S": [3.75, 3.75, 3.77]}, "guest_hirshfeld_moment_muB": 0.0, "guest_bader_charge_e": 0.04, "largest_move_of_a_sheet_atom_A": 0.01, "cell_moment_muB": {"r²SCAN+rVV10": 0.0, "HSE06+rVV10": 0.0, "rev-vdW-DF2": 0.0, "RPBE": 0.0}, "highest_filled_and_lowest_empty_level_from_the_upper_vacuum_eV": {"r²SCAN+rVV10": [-5.53, -4.06], "HSE06+rVV10": [-5.69, -3.89]}}, "top_of_the_path": {"height_A": -3.82, "nearest_neighbours_A": {"S": [2.45, 2.6, 2.6]}, "guest_hirshfeld_moment_muB": 0.27, "guest_bader_charge_e": 0.8, "sheet_bonds_opened": ["Ga–S from 2.33 to 4.10 Å"], "largest_move_of_a_sheet_atom_A": 1.24, "cell_moment_muB": {"r²SCAN+rVV10": 0.0, "HSE06+rVV10": 0.0, "rev-vdW-DF2": 0.0, "RPBE": 0.0}, "highest_filled_and_lowest_empty_level_from_the_upper_vacuum_eV": {"r²SCAN+rVV10": [-5.22, -5.09], "HSE06+rVV10": [-5.37, -5.06]}, "energy_of_bending_the_sheet_alone_eV": 2.75}, "lower_minimum_with_an_atom_of_the_sheet_out_of_its_place": {"under_the_deepest_that_counts_eV": 0.21, "height_A": 1.32, "from_the_axis_A": 1.55, "nearest_neighbours_A": {"Ga": [2.58], "S": [2.65, 2.65]}, "sheet_bonds_opened": ["Ga–Ga from 2.47 to 5.84 Å"]}, "path": {"about": "From above to below, in r²SCAN+rVV10, without the finer mesh. Energies count from the landing from above, and the images' include the smearing's entropy.", "steps": [{"minimum_eV": 0.0, "height_A": 4.63, "nearest_neighbours_A": {"Ga": [3.81, 3.81, 3.82]}}, {"hop": "climbed", "top_eV": 2.06, "images_height_A": [4.63, 3.24, 1.42, 0.31, -0.89, -1.48, -1.58, -1.22, -1.29], "images_eV": [0.0, 0.43, 0.99, 1.41, 2.06, 1.63, 1.14, 0.79, 0.56], "images_cell_moment_muB": [0, 0, 0, 0, 0, 0, 0, 0, 0]}, {"minimum_eV": 0.56, "height_A": -1.29, "nearest_neighbours_A": {"S": [2.5, 2.5, 2.54], "Ga": [2.81, 2.88]}}, {"hop": "climbed", "top_eV": 2.11, "images_height_A": [-1.29, -1.14, -1.48, -1.82, -2.79, -3.82, -5.14, -5.58, -5.44], "images_eV": [0.56, 0.79, 0.95, 1.49, 1.83, 2.11, 0.18, 0.16, 0.15], "images_cell_moment_muB": [0.0, 0.0, 0.0, 0.0, 0.0, 0.0, 0.0, 0.0, 0.0]}, {"minimum_eV": 0.15, "height_A": -5.44, "nearest_neighbours_A": {"S": [3.75, 3.75, 3.77]}}], "crosses_this_far_from_the_axis_A": 0.4, "higher_paths_tops_eV": [2.25, 2.44]}, "structures": {"about": "Cartesian positions in Å, from r²SCAN+rVV10, of the guest and of 24 of the sheet's atoms about its way.", "cell": [[14.308, 0.0, 0.0], [-7.154, 12.391, 0.0], [0.0, 0.0, 19.0]], "empty": ["Ga -1.56 0.90 1.17", "Ga -1.74 1.00 -1.29", "S 0.00 0.00 -2.47", "Ga -3.56 4.09 1.24", "S -1.74 2.99 2.26", "S -1.79 3.10 -2.29", "Ga 0.00 -1.80 1.17", "Ga 0.00 -2.01 -1.29", "S 1.72 -3.00 2.26", "S 1.79 -3.10 -2.29", "Ga 1.56 0.90 1.17", "Ga 1.74 1.00 -1.29", "S 3.46 0.01 2.26", "S 3.58 0.00 -2.29", "Ga 0.00 4.12 1.22", "Ga 0.00 4.14 -1.22", "S 1.74 2.99 2.26", "S 1.79 3.10 -2.29", "S -3.46 0.01 2.26", "S -3.58 0.00 -2.29", "Ga -3.57 -2.06 1.22", "Ga -3.59 -2.07 -1.22", "S -1.72 -3.00 2.26", "S -1.79 -3.10 -2.29"], "landing_from_above": ["Cd -0.01 0.00 4.52", "Ga -1.56 0.90 1.16", "Ga -1.74 1.01 -1.29", "S 0.00 0.00 -2.47", "Ga -3.55 4.09 1.24", "S -1.74 2.99 2.26", "S -1.79 3.11 -2.30", "Ga 0.00 -1.79 1.16", "Ga 0.00 -2.01 -1.29", "S 1.72 -3.00 2.26", "S 1.80 -3.10 -2.30", "Ga 1.56 0.90 1.16", "Ga 1.74 1.01 -1.30", "S 3.46 0.01 2.26", "S 3.58 -0.01 -2.30", "Ga 0.00 4.12 1.22", "Ga 0.00 4.14 -1.22", "S 1.74 2.99 2.26", "S 1.79 3.11 -2.30", "S -3.46 0.01 2.26", "S -3.58 -0.01 -2.30", "Ga -3.57 -2.06 1.22", "Ga -3.58 -2.07 -1.22", "S -1.72 -3.00 2.26", "S -1.80 -3.10 -2.30"], "landing_from_below": ["Cd -0.01 2.27 -5.47", "Ga -1.56 0.90 1.17", "Ga -1.74 1.00 -1.29", "S 0.00 -0.01 -2.47", "Ga -3.56 4.09 1.24", "S -1.74 2.99 2.25", "S -1.79 3.11 -2.29", "Ga 0.00 -1.81 1.17", "Ga 0.00 -2.01 -1.28", "S 1.73 -3.00 2.26", "S 1.79 -3.10 -2.29", "Ga 1.56 0.90 1.17", "Ga 1.74 1.00 -1.29", "S 3.46 0.01 2.25", "S 3.58 0.00 -2.30", "Ga 0.00 4.12 1.22", "Ga 0.00 4.14 -1.22", "S 1.74 2.99 2.25", "S 1.79 3.11 -2.29", "S -3.46 0.01 2.25", "S -3.58 0.00 -2.29", "Ga -3.57 -2.06 1.22", "Ga -3.59 -2.07 -1.22", "S -1.73 -3.00 2.26", "S -1.79 -3.10 -2.29"], "top_of_the_path": ["Cd -1.65 0.96 -3.63", "Ga -1.55 0.89 1.41", "Ga -2.67 1.54 -0.66", "S 0.35 -0.20 -2.83", "Ga -3.53 4.08 1.25", "S -1.76 3.09 2.39", "S -1.81 3.19 -2.30", "Ga 0.18 -1.68 1.13", "Ga 0.03 -1.97 -1.35", "S 1.80 -3.05 2.23", "S 1.83 -3.14 -2.29", "Ga 1.54 0.69 1.13", "Ga 1.72 0.96 -1.35", "S 3.54 -0.03 2.23", "S 3.64 -0.01 -2.29", "Ga -0.01 4.08 1.26", "Ga 0.03 4.14 -1.18", "S 1.73 2.87 2.17", "S 1.77 3.09 -2.30", "S -3.56 -0.02 2.39", "S -3.67 -0.03 -2.30", "Ga -3.53 -2.03 1.26", "Ga -3.57 -2.09 -1.18", "S -1.62 -2.94 2.17", "S -1.79 -3.08 -2.30"]}, "run_times": ["relaxation with r²SCAN+rVV10 in our DFT code (4 atoms): 8 s on 8 vCPUs (AMD EPYC).", "starting structures, relaxed by the learned potential PET-MAD-S 1.6 (63 atoms): 28 s on 4 vCPUs (AMD EPYC).", "r²SCAN+rVV10 relaxations in our DFT code, with searches for lower electronic states, 33 runs (63 to 64 atoms): 27 to 395 s each on 16 vCPUs (AMD EPYC, Intel Xeon, Intel Xeon 6975P-C).", "a search for resting places and paths, by the learned potential PET-MAD-S 1.6 (64 atoms): 1,510 s on 8 vCPUs (AMD EPYC).", "r²SCAN+rVV10 climbing elastic band in our DFT code, with a search for lower electronic states at its top, 7 runs (64 atoms): 259 to 3,414 s each on 16 vCPUs (AMD EPYC, AMD EPYC 9755, Intel Xeon).", "single points in our DFT code, with searches for lower electronic states, by r²SCAN+rVV10, rev-vdW-DF2, RPBE, 5 runs (1 to 64 atoms): 16 to 662 s each on 16 vCPUs (AMD EPYC, AMD EPYC 9755, Intel Xeon).", "HSE06+rVV10 single point in our DFT code, started from r²SCAN+rVV10's, with searches for lower electronic states, 4 runs (1 to 64 atoms): 13 to 38 s each on one H100.", "single points in our DFT code, with searches for lower electronic states, by r²SCAN+rVV10 (63 atoms): 72 s on 16 vCPUs (AMD EPYC 9755).", "HSE06+rVV10 single point in our DFT code, started from r²SCAN+rVV10's, with searches for lower electronic states (63 atoms): 21 s on one H200.", "r²SCAN+rVV10 relaxation of the solid metal in our DFT code (2 atoms): 7 s on 8 vCPUs (AMD EPYC)."]}